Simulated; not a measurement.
{"formula": "Sc5CoAu4", "space_group": "P4/mmm", "property": "plasma frequency and Fermi velocity", "method": {"name": "r²SCAN", "program": "The DFT code and BoltzTraP2 26.3.1", "known_error": "In our tests on 28 metals, its plasma frequencies missed the measured ones by 13% in the median and were mostly too high, most of all in the magnets Fe and FeSn, at 1.7 and 2.6 times the measured."}, "notes": ["BoltzTraP2 interpolated the bands from 1050 irreducible k-points. The sums over the Fermi surface are at 300 K, without spin–orbit coupling. The plasma frequency is Drude's, unscreened. All electrons are taken to have one mean free path λ, which isn't calculated. Correlations that make electrons heavier are left out.", "These are the figures of the magnetic order that is given, and can change much with that order.", "The remaining notes are on the crystal's structure and ground state.", "r²SCAN puts the magnetic metals Cr, Fe and Co too low in energy beside many of their compounds, so one that has been made can seem unstable, most of all where that element is among its competing phases.", "r²SCAN can give a metal moments that are too large, or that the real one lacks, and can choose the wrong order."], "values": {"plasma_frequency_eV": 4.62, "rms_fermi_velocity_1e5_m_per_s": 5.17, "resistivity_times_mean_free_path_1e-16_ohm_m2": 12.9, "lowest_plasma_frequency_eV": 2.26, "highest_plasma_frequency_eV": 5.43, "resistivity_times_mean_free_path_along_best_axis_1e-16_ohm_m2": 9.83, "resistivity_times_mean_free_path_along_worst_axis_1e-16_ohm_m2": 34.2}, "structure": {"cell": {"a": 3.326, "c": 16.881}, "sites": [["Sc", "1a", 0, 0, 0], ["Sc", "2g", 0, 0, 0.2053], ["Sc", "2g", 0, 0, 0.4106], ["Co", "1d", 0.5, 0.5, 0.5], ["Au", "2h", 0.5, 0.5, 0.1027], ["Au", "2h", 0.5, 0.5, 0.3079]], "relaxed_in": "r²SCAN", "starting_structure": "a calculated one from the Alexandria database"}, "ground_state": {"method": "r²SCAN", "program": "dft", "energy_above_hull_meV_per_atom": 11, "magnetic_order": "antiferromagnetic"}, "notes_on_the_results": {"notes": ["The plasma frequency is 5.43 eV in the ab plane and 2.26 along c, with a root mean square of 4.62. On their own k-mesh, these sums have 0.57 states per eV and atom at the Fermi level.", "The resistivity times λ is 9.83 × 10⁻¹⁶ Ω m² in the ab plane and 34.2 along c, with a harmonic mean of 12.9."]}, "run_times": {"this_property": ["r²SCAN single point with band energies, 12 runs (20 atoms, 242 k-points, spin-polarised): from 42 s (bands at 36 k-points) to 2.9 min (bands at 320 k-points) on 16 vCPUs (AMD EPYC), summing to 23 min.", "BoltzTraP2, band interpolation and Boltzmann transport, 5 runs (20 atoms, 34 bands): from 7 s (36 irreducible k-points) to 18 s (1,050 irreducible k-points) on 4 vCPUs (AMD EPYC), summing to 54 s.", "Together these used 6.1 vCPU-hours."]}}